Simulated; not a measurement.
{"formula": "MgSn2O3", "space_group": "Pnma", "property": "surface energy and band edges", "of": {"face": "(1 0 1)", "termination": "Sn, with O at 0.11 Å beneath it as cut"}, "method": {"name": "r²SCAN on a slab, with HSE06 for the band edges that are marked so", "program": "dft", "known_error": "In our tests on ten faces, ionisation energies were on average 0.4 eV off in HSE06 and 0.8 in r²SCAN, and up to 1.1 and 1.7 too low (MgO), and seven faces' affinities 0.3 and 0.4 eV off on average, and up to 0.9 and 1.2; the surface energy is untested."}, "notes": ["The band edges are the crystal's own, and leave out the face's states in the gap.", "The cut breaks 3.1 Mg–O (2.28 Å) and 3.1 Sn–O (2.09 Å) bonds per nm², for the two new faces together.", "The slab is bare and stoichiometric. A learned potential (PET-OMat) chose its cut and starting positions, from which r²SCAN relaxed it, with its middle held. A reconstruction may have been missed.", "The values leave out spin–orbit coupling.", "The remaining notes are on the crystal's structure and ground state.", "The gap in r²SCAN is typically 20 to 30% too narrow, by our tests."], "structure": {"cell": {"a": 6.298, "b": 3.62, "c": 16.485}, "sites": [["Mg", "4c", 0.2205, 0.25, 0.1681], ["Sn", "4c", 0.2677, 0.25, 0.5037], ["Sn", "4c", 0.3571, 0.25, 0.8326], ["O", "4c", 0.0409, 0.25, 0.2675], ["O", "4c", 0.088, 0.25, 0.0513], ["O", "4c", 0.1771, 0.25, 0.6346]], "relaxed_in": "r²SCAN", "starting_structure": "a calculated one from the Open Quantum Materials Database", "slab": {"atoms": 72, "thickness_A": 17.6, "surface_cell": {"a": 3.62, "b": 17.65, "gamma": 90.0}}}, "values": {"surface_energy_J_per_m2": 0.52, "ionisation_energy_eV": 4.57, "electron_affinity_eV": 3.29, "ionisation_energy_hse06_eV": 4.72, "electron_affinity_hse06_eV": 3.1, "gap_at_face_eV": 0.87, "empty_surface_states_below_conduction_bottom_eV": 0.41, "tensile_surface_stress_averaged_over_directions_N_per_m": 0.7, "outer_atoms_move_out_from_slab_middle_A": {"Sn": 0.08}}, "ground_state": {"method": "r²SCAN", "program": "dft", "energy_above_hull_meV_per_atom": 101, "magnetic_order": "none"}, "notes_on_the_results": {"notes": ["Another cut of this face gives 0.51 J/m²."]}, "run_times": {"this_property": ["The learned potential PET-OMat, first guess at the structure, which DFT may not use (24 atoms): 8 s on 4 vCPUs (Intel Xeon).", "The learned potential PET-OMat, screening and relaxations of candidate slabs, 4 runs: from 2.1 min (at most 128 atoms, 1 face) to 10 min (at most 128 atoms, 13 faces) on 16 vCPUs (AMD EPYC), summing to 19 min.", "r²SCAN single point, 13 runs: from 13 s (48 atoms, 24 k-points) to 83 s (144 atoms, 6 k-points, cell with vacuum) on 16 vCPUs (AMD EPYC), summing to 7.8 min.", "r²SCAN single point, 6 runs: from 17 s (24 atoms, 8 k-points, cell with vacuum) to 42 s (24 atoms, 96 k-points) on 4 vCPUs (AMD EPYC), summing to 2.7 min.", "r²SCAN single point, 4 runs (24 atoms): from 19 s (48 k-points) to 32 s (24 k-points, cell with vacuum) on 4 vCPUs, summing to 93 s.", "r²SCAN single point (48 atoms, 12 k-points, cell with vacuum): 29 s on 16 vCPUs (Intel Xeon).", "r²SCAN relaxation in a fixed cell, 2 runs (24 atoms, 15 k-points, cell with vacuum, 6 steps): 8 to 20 s each on 16 vCPUs (Intel Xeon).", "r²SCAN relaxation in a fixed cell (48 atoms, 5 k-points, cell with vacuum, 6 steps): 4 s on one H100 GPU.", "r²SCAN relaxation in a fixed cell, 9 runs (cell with vacuum): from 17 s (48 atoms, 15 k-points, 4 steps) to 93 s (144 atoms, 3 k-points, 7 steps) on 16 vCPUs (AMD EPYC), summing to 6.1 min.", "r²SCAN single point with band energies, 6 runs (cell with vacuum): from 42 s (48 atoms, 24 k-points, bands at 26 k-points) to 3.5 min (144 atoms, 6 k-points, bands at 17 k-points) on 16 vCPUs (AMD EPYC), summing to 9.9 min.", "r²SCAN single point with band energies, 2 runs (24 atoms, bands at 1 k-point): 15 s (24 k-points) and 22 s (64 k-points) on 4 vCPUs (AMD EPYC).", "HSE06 single point with band energies (24 atoms, 64 k-points, bands at 1 k-point): 84 s on 32 vCPUs (Intel Xeon).", "HSE06 single point, 6 runs (cell with vacuum): from 24 s (24 atoms, 8 k-points) to 2.3 min (96 atoms, 2 k-points) on 16 vCPUs (AMD EPYC), summing to 7.8 min.", "Together these used 15 vCPU-hours and 4 s of an H100.", "These runs were for 6 cuts of its faces together."]}}